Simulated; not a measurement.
{"formula": "Sc6NiRh5", "space_group": "Immm", "property": "plasma frequency and Fermi velocity", "method": {"name": "r²SCAN", "program": "The DFT code and BoltzTraP2 26.3.1", "known_error": "In our tests on 28 metals, its plasma frequencies missed the measured ones by 13% in the median and were mostly too high, most of all in the magnets Fe and FeSn, at 1.7 and 2.6 times the measured."}, "notes": ["BoltzTraP2 interpolated the bands from 1178 irreducible k-points. The sums over the Fermi surface are at 300 K, without spin–orbit coupling. The plasma frequency is Drude's, unscreened. All electrons are taken to have one mean free path λ, which isn't calculated. Correlations that make electrons heavier are left out."], "structure": {"cell": {"a": 4.531, "b": 6.397, "c": 13.593}, "sites": [["Sc", "4g", 0, 0.2481, 0], ["Sc", "8l", 0, 0.251, 0.3342], ["Ni", "2b", 0, 0.5, 0.5], ["Rh", "2c", 0.5, 0.5, 0], ["Rh", "4i", 0, 0, 0.1665], ["Rh", "4j", 0.5, 0, 0.3337]], "relaxed_in": "r²SCAN", "starting_structure": "a calculated one from the Alexandria database"}, "values": {"plasma_frequency_eV": 4.42, "rms_fermi_velocity_1e5_m_per_s": 4.93, "resistivity_times_mean_free_path_1e-16_ohm_m2": 13.4, "lowest_plasma_frequency_eV": 3.62, "highest_plasma_frequency_eV": 4.8, "resistivity_times_mean_free_path_along_best_axis_1e-16_ohm_m2": 11.8, "resistivity_times_mean_free_path_along_worst_axis_1e-16_ohm_m2": 17.6}, "ground_state": {"method": "r²SCAN", "program": "dft", "energy_above_hull_meV_per_atom": 12, "magnetic_order": "none"}, "notes_on_the_results": {"notes": ["The plasma frequency is 4.80 eV along a, 4.75 along c and 3.62 along b, with a root mean square of 4.42. On their own k-mesh, these sums have 0.51 states per eV and atom at the Fermi level.", "The resistivity times λ is 11.8 × 10⁻¹⁶ Ω m² along a, 12.3 along c and 17.6 along b, with a harmonic mean of 13.4."]}, "run_times": {"this_property": ["r²SCAN single point with band energies, 8 runs (12 atoms, 240 k-points): from 13 s (bands at 77 k-points) to 48 s (bands at 589 k-points) on 16 vCPUs (AMD EPYC), summing to 3.5 min.", "BoltzTraP2, band interpolation and Boltzmann transport, 4 runs (12 atoms): from 7 s (7 bands, 77 irreducible k-points) to 14 s (8 bands, 1,178 irreducible k-points) on 4 vCPUs (AMD EPYC), summing to 37 s.", "Together these used 58 vCPU-minutes."]}}